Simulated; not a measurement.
{"title": "Ordered monolayers of R–SH (R = dodecyl) on bare monoclinic WO₃(001)", "method": "Plane-wave PAW DFT in VASP 6.6.1, at 0 K with no vibrations. rev-vdW-DF2 relaxed the structures, and r²SCAN+rVV10, optB88-vdW and BEEF-vdW are single points on those. The three vdW-DFs use VASP's recommended PAW datasets at 500 eV, and r²SCAN+rVV10 harder ones at 600 eV. The single points have real-space projectors, a dipole correction and on a metal a finer mesh of k-points than the relaxations. Smearing is Gaussian, of 0.15 eV on a metal and otherwise 0.03, and energies are extrapolated to none. At each density, rigid molecules with extended chains were packed from random starts, the learned potential PET-MAD-S with D3 relaxed and varied the best of those, and DFT relaxed the lowest few. The free molecule is the lowest of up to four conformers, with its chain extended. A second search on the potential began from the lowest arrangements of the heads and their protons that it had found with ethyl tails.", "known_errors": "This kind of calculation missed our marks against measured monolayers, each of which was compared at its measured density, or else at the one with the lowest energy per molecule. For 33 layers the change of work function was off by 0.5 to 0.6 eV (69 to 87%, by the functional), mostly too negative, which is about as poor as guessing one value. Only 8 of those were measured from a clean face, and there rev-vdW-DF2 was off by 0.4 eV (56%). The tilts of 22 were off by 23° (109%), mostly too large. The thicknesses of 13 were off by 18%, and the densities of 18 by 19%, both mostly too small. The energies are unchecked. A second, harder search of 55 random layers found a packing over 0.1 eV lower for 3 of them, by up to 0.3 eV (16%). It moved their changes of work function, which depend strongly on the packing, by about 0.14 eV (12%) on average, and by up to 1.6 eV. Finer k-points moved 16 layers' energies by at most 0.02 eV (0.3% on average). The layer is a perfect crystal with at most three molecules in its cell, on a flat face. So small a cell can space the heads unevenly, which overstates a layer's crowding. A real layer has disordered chains, domains and pinholes, and may rebuild the face, as thiolates do on Cu, Ag and Au by binding adatoms. The search started from the stated form of the head, with acidic protons free to move, so another form may be lower. No barrier to forming the layer, or to its falling apart, was calculated. The energies leave out the entropy that a gas loses on binding, and any solvent, so they don't by themselves say which density forms. ", "face": {"name": "bare monoclinic WO₃(001)", "made": "The slab was cut from the bulk crystal, with 4 layers of octahedra, of which the lowest 2 are held. Half of the outer W keep their upright O. Its back is bare and relaxed. It keeps the lattice constants of r²SCAN+rVV10, and was relaxed again in each layer's own cell.", "caveat": "The crystal's relaxed lattice is up to 2.5% from the measured one (Acta Cryst. B 25, 1420), and the slab's W planes lie 3 to 4% further apart than in that relaxed crystal."}, "molecule": {"formula": "C₁₂H₂₆S", "smiles": "SCCCCCCCCCCCC", "R": "dodecyl"}, "equation": "R–SH → RS* + H*", "notation": "* marks what is on the face, and a negative energy is downhill from the clean face and the gas. The H* is on one of the face's anions. A tilt is from the face's normal, and the thickness runs from the clean face's highest atom to each molecule's highest, both other than H, and is averaged over the cell's molecules. The change of work function is that of the vacuum level over the face, against that under the slab. It leaves out band bending.", "layers": [{"molecules_per_nm²": 3.69, "area_per_molecule_Å²": 27.1, "molecules_in_the_cell": 2, "k_points": "2×2", "energy_of_the_equation_per_molecule_eV": {"rev-vdW-DF2": -1.84, "r²SCAN+rVV10": -1.9, "optB88-vdW": -2.33, "BEEF-vdW": -1.32}, "energy_per_area_in_rev-vdW-DF2_eV_per_nm²": -6.8, "change_of_work_function_eV": {"rev-vdW-DF2": -1.84, "r²SCAN+rVV10": -1.86, "optB88-vdW": -1.84, "BEEF-vdW": -1.83}, "tilt_of_each_tail_degrees": [49, 49], "thickness_Å": 10.7, "gauche_bonds_within_the_cell's_tails": 0, "each_molecule's_bonds_to_the_face_Å": ["S–W 2.87", "S–W 2.88"], "packings_relaxed_with_the_potential": 437, "DFT's_other_packings_above_it_eV_per_molecule": [0.05, 0.18], "doubts": ["Some of these results are doubtful; see the notes after them."], "notes_on_the_results": {"doubts": ["Protons moved as it relaxed. In each cell the molecules have given none to the face, where by the equation they give 2. The values are of the relaxed structure."]}}, {"molecules_per_nm²": 1.84, "area_per_molecule_Å²": 54.2, "molecules_in_the_cell": 1, "k_points": "2×2", "energy_of_the_equation_per_molecule_eV": {"rev-vdW-DF2": -1.75, "r²SCAN+rVV10": -1.82, "optB88-vdW": -2.2, "BEEF-vdW": -1.26}, "energy_per_area_in_rev-vdW-DF2_eV_per_nm²": -3.2, "change_of_work_function_eV": {"rev-vdW-DF2": -1.21, "r²SCAN+rVV10": -1.21, "optB88-vdW": -1.21, "BEEF-vdW": -1.18}, "tilt_of_each_tail_degrees": [70], "thickness_Å": 5.7, "gauche_bonds_within_the_cell's_tails": 0, "each_molecule's_bonds_to_the_face_Å": ["S–W 2.81"], "packings_relaxed_with_the_potential": 236, "DFT's_other_packings_above_it_eV_per_molecule": [0.04, 0.11], "doubts": ["Some of these results are doubtful; see the notes after them."], "notes_on_the_results": {"doubts": ["Protons moved as it relaxed. In each cell the molecules have given none to the face, where by the equation they give 1. The values are of the relaxed structure."]}}], "between_the_densities": {"molecules_per_nm²_with_the_lowest_energy_per_molecule": {"rev-vdW-DF2": 3.69, "r²SCAN+rVV10": 3.69, "optB88-vdW": 3.69, "BEEF-vdW": 3.69}, "one_density_is_within_0.05_eV_of_the_lowest_in_every_method": true, "energy_of_each_added_molecule_eV": {"from 1.84 to 3.69 per nm²": {"rev-vdW-DF2": -1.9, "r²SCAN+rVV10": -2.0, "optB88-vdW": -2.5, "BEEF-vdW": -1.4}}, "note": "An added molecule's energy is a small difference between two layers, which magnifies their errors several times."}, "structure_of_one_layer": {"molecules_per_nm²": 3.69, "cell_Å": [[5.187, 5.208, 0.0], [-5.229, 5.208, 0.0], [0.0, 0.0, 54.0]], "atoms_Å": ["O -0.80 6.32 1.00 held", "O -1.10 1.44 1.01 held", "O 2.88 4.85 2.70 held", "O -2.56 7.49 2.78 held", "O -4.86 5.13 2.78 held", "W 4.05 6.33 2.66 held", "W -1.08 6.26 2.66 held", "O -2.29 4.81 2.75 held", "O 0.05 7.77 3.19 held", "W -3.74 3.76 3.41 held", "W 1.56 3.66 3.41 held", "O 0.37 5.11 3.17 held", "O 2.63 7.51 3.17 held", "O 0.11 2.53 3.24 held", "O 4.07 5.95 4.96 held", "O -1.42 6.23 4.98 held", "O 1.92 3.69 5.10 held", "O -3.69 4.07 5.10 held", "O 0.40 7.39 6.67 held", "O -2.21 2.54 6.73 held", "O 0.05 4.71 6.72 held", "W -1.01 6.20 6.66 held", "W -1.07 1.10 6.66 held", "O 0.46 2.13 6.73 held", "O 2.63 5.15 7.22 held", "W 1.60 3.62 7.29 held", "W -3.71 3.69 7.29 held", "O -0.02 9.96 7.22 held", "O -2.19 7.70 7.23 held", "O -2.53 5.11 7.28 held", "O -0.68 6.24 8.86 held", "O -0.98 1.37 8.87 held", "O 1.50 8.47 9.00", "O 1.21 3.58 9.01", "O 3.13 4.65 10.56", "O -2.56 7.25 10.65", "O -4.64 5.13 10.68", "W 4.21 6.16 10.59", "W -1.02 6.18 10.60", "O -2.04 4.61 10.65", "O 0.02 7.75 11.13", "W 1.59 8.76 11.18", "W 1.59 3.59 11.17", "O 0.55 5.15 11.11", "O 2.66 7.23 11.09", "O 0.08 2.49 11.20", "O 4.19 5.82 12.77", "O -1.31 6.10 12.79", "O 1.98 3.57 12.89", "O -3.50 3.85 12.92", "O 0.60 7.16 14.56", "O -1.95 2.44 14.72", "O 0.10 4.54 14.66", "W -0.95 6.10 14.52", "W 4.28 6.07 14.52", "O 0.65 1.92 14.63", "O 2.71 5.09 15.05", "W 1.68 3.49 15.12", "W 1.67 8.70 15.12", "O 0.07 9.74 14.99", "O -1.97 7.64 15.04", "O -2.46 5.06 15.14", "O 1.60 8.38 16.83", "O 1.41 3.42 16.83", "S -0.49 5.97 17.35", "C -0.99 7.55 18.14", "C -2.02 7.31 19.24", "C -2.50 8.63 19.84", "C -3.49 8.45 20.99", "C -4.09 9.77 21.49", "C -5.06 9.59 22.66", "C -5.67 10.90 23.15", "C -6.64 10.72 24.32", "C -7.25 12.04 24.81", "C -8.22 11.87 25.98", "C -8.83 13.19 26.46", "C -9.81 13.02 27.62", "H -1.39 8.21 17.36", "H -0.08 8.00 18.54", "H -1.59 6.67 20.03", "H -2.89 6.76 18.84", "H -1.63 9.21 20.20", "H -2.97 9.24 19.04", "H -4.31 7.77 20.68", "H -2.99 7.93 21.84", "H -3.27 10.45 21.79", "H -4.61 10.27 20.65", "H -4.54 9.09 23.49", "H -5.88 8.90 22.36", "H -6.20 11.40 22.31", "H -4.86 11.60 23.45", "H -7.45 10.03 24.02", "H -6.12 10.23 25.16", "H -7.78 12.53 23.97", "H -6.44 12.73 25.10", "H -7.71 11.37 26.82", "H -9.04 11.18 25.68", "H -9.34 13.68 25.61", "H -8.01 13.87 26.75", "H -9.30 12.58 28.49", "H -10.64 12.35 27.34", "H -10.24 13.98 27.93", "S 4.60 6.03 17.38", "C 4.20 7.59 18.27", "C 3.15 7.35 19.34", "C 2.65 8.67 19.93", "C 1.63 8.49 21.05", "C 1.05 9.81 21.56", "C 0.07 9.63 22.71", "C -0.53 10.95 23.22", "C -1.50 10.76 24.38", "C -2.11 12.08 24.88", "C -3.08 11.91 26.04", "C -3.67 13.23 26.53", "C -4.65 13.06 27.69", "H 3.85 8.32 17.53", "H 5.14 7.96 18.69", "H 3.57 6.70 20.14", "H 2.29 6.79 18.92", "H 3.51 9.26 20.30", "H 2.20 9.26 19.11", "H 0.81 7.83 20.71", "H 2.11 7.95 21.90", "H 1.87 10.48 21.87", "H 0.54 10.33 20.71", "H 0.58 9.12 23.55", "H -0.75 8.95 22.41", "H -1.05 11.46 22.38", "H 0.29 11.63 23.52", "H -2.31 10.07 24.08", "H -0.98 10.26 25.22", "H -2.63 12.57 24.04", "H -1.30 12.77 25.17", "H -2.56 11.40 26.88", "H -3.90 11.23 25.75", "H -4.17 13.73 25.69", "H -2.85 13.90 26.84", "H -4.16 12.60 28.57", "H -5.49 12.41 27.40", "H -5.07 14.03 28.01", "H 0.83 6.25 17.24", "H 0.74 1.04 17.24"]}, "run_times": ["rev-vdW-DF2 relaxation of a molecule in VASP, with the learned potential PET-MAD-S choosing the steps, 2 runs (39 atoms): 254 to 431 s each on 32 vCPUs (AMD EPYC).", "single points of a molecule in VASP, in rev-vdW-DF2, optB88-vdW, BEEF-vdW (39 atoms): 370 s on 32 vCPUs (AMD EPYC).", "single points of a molecule in VASP, in r²SCAN+rVV10 (39 atoms): 375 s on 32 vCPUs (AMD EPYC).", "search over packings with the learned potential PET-MAD-S and D3, 6 runs (82 to 142 atoms): 599 to 1,701 s each on 32 vCPUs (AMD EPYC, Intel Xeon).", "rev-vdW-DF2 relaxation in VASP, with the learned potential PET-MAD-S choosing the steps, 13 runs (64 to 142 atoms): 1,330 to 37,959 s each on 32 vCPUs (AMD EPYC, Intel Xeon).", "single points in VASP, in rev-vdW-DF2, optB88-vdW, BEEF-vdW, 3 runs (64 to 142 atoms): 714 to 918 s each on 32 vCPUs (AMD EPYC).", "single points in VASP, in r²SCAN+rVV10, 3 runs (64 to 142 atoms): 1,276 to 1,783 s each on 32 vCPUs (AMD EPYC, Intel Xeon).", "single points in VASP, in rev-vdW-DF2, with spin, 2 runs (103 to 142 atoms): 626 to 1,115 s each on 32 vCPUs (AMD EPYC, Intel Xeon).", "search over packings with the learned potential PET-MAD-S and D3, 6 runs (73 to 103 atoms): 320 to 901 s each on 16 vCPUs (AMD EPYC, Intel Xeon)."]}